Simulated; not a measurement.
{"formula": "NaLi2YSb2", "space_group": "P-3m1", "property": "Mössbauer parameters", "of": {"nucleus": "121Sb"}, "method": {"name": "r²SCAN", "program": "dft", "known_error": "In our tests its isomer shifts missed 16 measured ones by 0.5 mm/s on average, and its quadrupole couplings missed 83 measured ones of various elements, three of them Sb's, by 10% in the median."}, "notes": ["The parameters are for atoms at rest. Velocities are for the γ ray of 37.13 keV. The coupling is eQVzz, for the ground level's tabulated quadrupole moment Q of −543 mb (Stone, IAEA, INDC(NDS)-0833, 2021).", "The isomer shift is against InSb, from the density at the nucleus by a straight line that is fitted to the measured shifts of 16 sites. In our tests that line put InSb itself at +0.47 mm/s, and not at zero. How well it ranks similar crystals hasn't been tested.", "Spin–orbit coupling is left out, which can move the gradients at and beside Sb. In our tests it moved some heavy elements' by next to nothing, and Bi's in Bi₂Se₃ by over half.", "The remaining notes are on the crystal's structure and ground state.", "With spin–orbit coupling a gap in r²SCAN is usually too narrow, so it needn't be nearer the real one than the gap without."], "caution": "The crystal's structure or ground state is in some doubt; see the notes after the results.", "values": {"sites": {"Sb": {"isomer_shift_mm_per_s": 1.76, "quadrupole_coupling_mm_per_s": -0.52, "Vzz_1e21_V_per_m2": 1.18, "asymmetry": 0, "Vzz_axis": "along c"}}}, "structure": {"cell": {"a": 4.619, "c": 7.405}, "sites": [["Na", "1a", 0, 0, 0], ["Li", "2d", "1/3", "2/3", 0.1652], ["Y", "1b", 0, 0, 0.5], ["Sb", "2d", "1/3", "2/3", 0.7397]], "relaxed_in": "r²SCAN", "starting_structure": "a calculated one, made by putting other elements into a structure from the Materials Project or the Crystallography Open Database and relaxing it with the learned potential PET-OMat"}, "ground_state": {"method": "r²SCAN", "program": "dft", "energy_above_hull_meV_per_atom": 0, "magnetic_order": "none"}, "notes_on_the_results": {"notes": ["By Löwdin's projections, Sb's valence shell holds 1.60 s and 4.51 p electrons, of which the p orbital along the axis of Vzz holds 1.51 electrons, and the two across it 1.50 each on average. These counts move charge from anions to cations, so they compare only between sites with like neighbours, and to about 0.03 electron. In our tests an imbalance of under 0.2 electron followed the gradient poorly. In a few test crystals an s electron was worth about −19 mm/s of shift, and a p electron +1.", "The remaining notes are on the crystal's structure and ground state.", "In r²SCAN, a gap as narrow as this crystal's is often half the real one, or less."]}, "run_times": {"this_property": ["r²SCAN single point with electric field gradients (6 atoms, 320 k-points): 7 s on 4 vCPUs (Intel Xeon).", "r²SCAN single point (6 atoms, 320 k-points): 9 s on 4 vCPUs (Intel Xeon).", "Together these used 64 vCPU-seconds."]}}